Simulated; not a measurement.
{"formula": "AgGaGe2O6", "space_group": "C2/c", "property": "refractive index and optical absorption", "method": {"name": "r²SCAN by independent particles, moved to HSE06's gap, without excitons, local fields, phonons or spin–orbit coupling", "program": "dft", "known_error": "In our tests on 54 crystals with direct gaps over 1.2 eV, it missed the refractive index measured below the gap by 3% on average, while Abbe numbers were about a quarter too high, and absorption near the edge was often only half the measured."}, "notes": ["The onsets share the error of HSE06's gap. In our tests on 80 compounds of Cu or Ag, HSE06 missed the measured gap by 0.35 eV on average, and was usually too narrow.", "The remaining notes are on the crystal's structure and ground state.", "r²SCAN puts Cu's and Ag's filled d levels too high, so such a compound's gap is typically 0.8 to 1.5 eV too narrow, and can close."], "structure": {"cell": {"a": 10.01, "b": 10.891, "c": 5.489, "beta": 111.08}, "sites": [["Ag", "4e", 0, 0.0958, 0.25], ["Ga", "4e", 0, 0.7822, 0.25], ["Ge", "8f", 0.1889, 0.4179, 0.19], ["O", "8f", 0.0979, 0.2841, 0.065], ["O", "8f", 0.1254, 0.106, 0.6899], ["O", "8f", 0.1461, 0.461, 0.4626]], "relaxed_in": "r²SCAN", "starting_structure": "a calculated one from the Alexandria database"}, "values": {"refractive_index_at_long_wavelengths": 1.76, "electronic_permittivity": 3.11, "refractive_index_at_589_nm": 1.79, "refractive_index_at_589_nm_by_polarisation": {"at 13° from a": 1.77, "along b": 1.8, "at 34° from c": 1.81}, "birefringence_at_long_wavelengths": 0.038, "birefringence_at_589_nm": 0.038, "abbe_number": 34, "onset_of_direct_absorption_at_1_per_μm_eV": 3.85, "onset_above_band_gap_eV": 1.1, "onset_of_direct_absorption_at_10_per_μm_eV": 5.42, "direct_absorption_at_589_nm_per_μm": 0, "efficiency_of_an_ideal_solar_cell_0.5_μm_thick_by_direct_absorption_percent": 1.5}, "ground_state": {"method": "r²SCAN", "program": "dft", "energy_above_hull_meV_per_atom": 89, "magnetic_order": "none"}, "notes_on_the_results": {"notes": ["Every transition is moved up by 1.29 eV, which makes the least direct gap 2.91 eV, as in HSE06. The band gap in HSE06 is 2.75 eV, and without phonons nothing is absorbed between the two.", "The transition across r²SCAN's least direct gap, at Γ, is forbidden or nearly so: its Kane energy 2|p|²/m is under 0.01 eV. The first transition at that point whose mean Kane energy is 1 eV or more lies 1.78 eV higher.", "Direct absorption that is under 1 per μm, but can still matter in a thick piece, begins at the least direct gap of 2.91 eV.", "Some polarisation reaches 1 per μm at 3.36 eV, and at 4.08 eV all of them do, a spread of 0.72 eV. The first polarisation lies along b and the last at 55° from a, 90° apart.", "Sunlight (AM1.5G) offers 3.5 mA/cm² above the band gap of 2.75 eV, of which a film 500 nm thick on a mirror, with no reflection at its front, absorbs 0.7 by direct transitions. With only the radiative loss of a perfect absorber with that gap, a film's efficiency would be 1.5%."]}, "run_times": {"this_property": ["HSE06 single point with band energies (20 atoms, 75 k-points, bands at 5 k-points): 58 s on 16 vCPUs (AMD EPYC).", "r²SCAN single point with independent-particle optics, 2 runs (20 atoms, 60 k-points): 33 s (1 k-point for the optics, 29 empty bands) and 8.3 min (60 empty bands) on 4 vCPUs (AMD EPYC).", "Together these used 51 vCPU-minutes."]}}